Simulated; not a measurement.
{"formula": "CaBi6V4O20", "space_group": "P-1", "property": "Seebeck coefficient against doping and temperature", "of": {"carriers": "holes"}, "method": {"name": "Boltzmann equation at a constant relaxation time, on HSE06's bands with spin–orbit coupling, as our own script fitted them to its levels and r²SCAN's", "program": "The DFT code and BoltzTraP2 26.3.1", "known_error": "In our only tests with gaps over 1 eV in r²SCAN, on three oxides and TiCoSb, whose gaps reach 2.2 eV, it fell short of all 14 measured coefficients, typically by a third. Our checks add no k-points between the lines that a note describes, so a value can occasionally be off by several times what they show, above all where many bands cross near an edge, as in a supercell."}, "notes": ["Each mass is that of one parabolic band with as many holes and the same conductivity or Seebeck coefficient.", "The values without an axis are for grains of all orientations side by side. In so low a symmetry the axes are the conductivity's principal ones, which are found anew at each doping and temperature.", "While one sign of carrier conducts, the coefficient depends on how the relaxation time changes with energy, and not on its length. The second set of values has scattering in proportion to the density of states, which in doped crystals missed measurements by more, nearly always falling short, and sometimes had the wrong sign.", "The highest power factor is sought among the dopings of 10¹⁷ to 10²¹ per cm³ that give the coefficient the carriers' own sign, and leave the Fermi level within 0.5 eV of the gap.", "Doping only moves the Fermi level in the static crystal's bands, which is crude at 10²¹ per cm³. Phonon drag and polarons are left out, and whether the crystal can be so doped or so heated isn't calculated.", "The remaining notes are on the crystal's structure and ground state.", "With spin–orbit coupling a gap in r²SCAN is usually too narrow, so it needn't be nearer the real one than the gap without."], "caution": "The crystal's structure or ground state is in some doubt; see the notes after the results.", "values": {"net_doping_per_cm3": [1e+18, 1e+19, 1e+20, 1e+21], "seebeck_coefficient_microvolt_per_K": {"300 K": [674, 476, 280, 88], "600 K": [720, 522, 323, 118], "900 K": [747, 548, 349, 148]}, "seebeck_coefficient_with_scattering_by_density_of_states_microvolt_per_K": {"300 K": [618, 420, 231, 76], "600 K": [703, 505, 308, 118], "900 K": [740, 542, 344, 148]}, "seebeck_coefficient_by_axis_microvolt_per_K": {"best conducting": {"300 K": [680, 481, 284, 87], "600 K": [719, 521, 321, 114], "900 K": [744, 545, 346, 145]}, "second": {"300 K": [662, 464, 269, 88], "600 K": [720, 521, 323, 122], "900 K": [744, 545, 346, 143]}, "third": {"300 K": [674, 476, 281, 94], "600 K": [731, 532, 334, 136], "900 K": [770, 571, 373, 179]}}, "conductivity_over_relaxation_time_1e18_per_ohm_m_s": {"300 K": [0.0089, 0.088, 0.87, 7.3], "600 K": [0.0065, 0.065, 0.64, 5.4], "900 K": [0.0051, 0.051, 0.5, 4.3]}, "conductivity_over_relaxation_time_by_axis_1e18_per_ohm_m_s": {"best conducting": {"300 K": [0.016, 0.16, 1.6, 14], "600 K": [0.012, 0.12, 1.2, 9.9], "900 K": [0.0093, 0.093, 0.92, 7.8]}, "second": {"300 K": [0.0078, 0.077, 0.75, 5.8], "600 K": [0.0055, 0.055, 0.54, 4.5], "900 K": [0.0043, 0.043, 0.42, 3.6]}, "third": {"300 K": [0.0026, 0.026, 0.25, 2.1], "600 K": [0.002, 0.02, 0.2, 1.7], "900 K": [0.0017, 0.017, 0.17, 1.5]}}, "fermi_level_below_the_valence_band_top_eV": {"300 K": [-0.14, -0.08, -0.02, 0.07], "600 K": [-0.33, -0.21, -0.09, 0.05], "900 K": [-0.54, -0.37, -0.18, 0.02]}, "conductivity_mass_in_electron_masses": {"300 K": [3.2, 3.2, 3.2, 3.9], "600 K": [4.3, 4.3, 4.4, 5.2], "900 K": [5.5, 5.5, 5.6, 6.6]}, "seebeck_mass_in_electron_masses": {"300 K": [4.0, 4.0, 4.0, 3.1], "600 K": [2.9, 2.9, 2.8, 2.2], "900 K": [2.4, 2.4, 2.3, 2.0]}, "highest_power_factor_over_relaxation_time_1e10_W_per_m_K2_s": {"300 K": 9.0, "600 K": 9.9, "900 K": 10}, "doping_at_that_power_factor_per_cm3": {"300 K": 3e+20, "600 K": 4e+20, "900 K": 6e+20}, "seebeck_coefficient_at_that_power_factor_microvolt_per_K": {"300 K": 178, "600 K": 195, "900 K": 196}, "gap_of_these_bands_eV": 3.76}, "structure": {"cell": {"a": 7.069, "b": 7.882, "c": 9.441, "alpha": 106.35, "beta": 94.35, "gamma": 112.91}, "sites": [["Ca", "1a", 0, 0, 0], ["Bi", "2i", 0.1975, 0.7113, 0.6714], ["Bi", "2i", 0.3491, 0.1334, 0.5214], ["Bi", "2i", 0.4205, 0.7896, 0.0699], ["V", "2i", 0.0553, 0.2704, 0.7635], ["V", "2i", 0.3363, 0.3845, 0.2543], ["O", "2i", 0.0611, 0.8052, 0.4214], ["O", "2i", 0.0961, 0.2243, 0.2652], ["O", "2i", 0.1181, 0.8355, 0.1341], ["O", "2i", 0.1653, 0.5232, 0.8351], ["O", "2i", 0.2462, 0.1882, 0.7595], ["O", "2i", 0.3366, 0.9094, 0.8939], ["O", "2i", 0.3449, 0.2925, 0.0697], ["O", "2i", 0.3565, 0.6188, 0.3082], ["O", "2i", 0.4488, 0.9651, 0.6286], ["O", "2i", 0.4675, 0.6226, 0.6332]], "relaxed_in": "r²SCAN", "starting_structure": "a calculated one from the Materials Cloud three-dimensional crystals database, as copied in the data set Massive Atomic Diversity"}, "ground_state": {"method": "r²SCAN", "program": "dft", "energy_above_hull_meV_per_atom": 0, "magnetic_order": "none"}, "notes_on_the_results": {"notes": ["The bands are r²SCAN's, corrected by a fit to HSE06's own levels at 37 k-points. Near the edges the fit misses a point that is left out of it by about 3 meV, on average.", "The bands have a gap of 3.76 eV, against a gap of 2.94 eV in r²SCAN with spin–orbit coupling.", "Within 0.3 eV of their top, the valence bands have maxima at the zone-boundary point k = (0, 0.5, 0) (one valley) and at a point near k = (0.02, 0.25, −0.46) (2 valleys, 0.23 eV lower). Here k is in the reciprocal axes of the conventional cell. Valleys with a barrier of under 15 meV between them count as one. Where two bands cross, the interpolation can make the crossing look like a valley.", "The sums count the calculated bands' states within 1.2 eV of the band edges, with BoltzTraP2's limit on the Fermi function's argument (fd._FD_XMAX) set to 60. For the second set, our script finds the mean squared velocity at each energy in bins of 0.005 meV, on up to eight randomly shifted k-meshes.", "BoltzTraP2 interpolated the bands from 1,163 k-points that symmetry leaves distinct, and misses further points near the edges by about 1 meV. The crystal's lattice planes lie up to 8.9 Å apart, so each k-point near a band edge was put on a line of 16 across the zone, at right angles to those planes. As a check, the sums were repeated with lines of half as many, and with a Fourier series that is smoother from one line to the next, each time with other random shifts. That changes the given tables of Seebeck coefficients and conductivities by 1% or less, with a coefficient's size taken as at least 86 μV/K and at most 500.", "The remaining notes are on the crystal's structure and ground state.", "The ground state's band edges weren't searched for again with spin–orbit coupling, so its gap with that may be too wide.", "Without spin–orbit coupling, a wide gap in r²SCAN of an oxide of Bi is typically within about 10% of the measured edge of absorption."]}, "run_times": {"this_property": ["r²SCAN+SOC single point with band energies, 7 runs (31 atoms, 24 k-points): from 29 s (bands at 7 k-points) to 2.7 min (bands at 44 k-points) on 16 vCPUs (Intel Xeon), summing to 13 min.", "Gaussian-process model of a hybrid's correction to the bands, 3 runs: 1 to 2 s each on 4 vCPUs (AMD EPYC), summing to 5 s.", "HSE06+SOC single point with band energies, 5 runs (31 atoms, 12 k-points, bands at 6 k-points, light settings): 2.7 to 5.3 min each on 32 vCPUs (Intel Xeon), summing to 18 min.", "r²SCAN+SOC single point with band energies, 18 runs (31 atoms, 24 k-points): from 75 s to 9.0 min (both of those: bands at 55 k-points) on 16 vCPUs (Intel Xeon), summing to 59 min.", "BoltzTraP2, band interpolation and Boltzmann transport, 3 runs (31 atoms, 19 bands): from 12 s (583 irreducible k-points) to 22 s (1,163 irreducible k-points) on 4 vCPUs (Intel Xeon), summing to 49 s.", "BoltzTraP2, band interpolation and search for valleys (31 atoms, 19 bands, 172 irreducible k-points): 3 s on 4 vCPUs (Intel Xeon).", "Together these used 29 vCPU-hours."]}}